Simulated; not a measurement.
{"formula": "Ag2In2TeSe3", "space_group": "C2", "property": "point defect", "of": {"defect": "F on Se's site", "site": ["Se", "4c", 0.2507, 0.2659, 0.7412]}, "method": {"name": "HSE06 supercell at one k-point, with the atoms held where r²SCAN+rVV10 left them after a search in PBEsol, and corrected for its size", "program": "VASP 6.6.1, with our DFT code for the band gap and the permittivities, and pydefect 0.10.1 for the correction"}, "notes": ["Charges from +1 to −1 were calculated, in a supercell of 48 atoms whose images lie 11.5 Å apart. There, at one mean-value k-point, away from Γ, VASP relaxed ten defect structures with PBEsol, and then, with r²SCAN+rVV10, the best at each charge that the defect held. A relaxation stops, often at its first step in the second functional, once it is predicted to gain under 4 meV more in the first or 8 meV in the second, and that gain is counted. One that runs out of steps may have up to 50 meV left. The size correction (after Kumagai and Oba) uses a static permittivity of 10.2 to 10.9 by axis, from our DFT code's perturbation theory with r²SCAN. That functional gives this crystal a direct gap of only 0.44 eV, so the permittivity is a rough one, from a coarse k-mesh that avoids the points of high symmetry. Of two sites it is on the one that is lowest at a charge of +1, by 0.06 eV in PBEsol. Its other charges were started only there, and on another site its levels may differ.", "Only the nearest neighbours are listed, so longer bonds may be left out.", "A shallow level's depth isn't the hybrid's own, since the model takes its mass and permittivity from the study in r²SCAN.", "The remaining notes are on the crystal's structure and ground state.", "r²SCAN+rVV10 puts Cu's and Ag's filled d levels too high, so such a compound's gap is typically 0.6 to 1.1 eV too narrow, and can close."], "values": {"host_band_gap_eV": 0.93, "stable_charges": [1, 0], "transition_levels": [{"charges": "+1/0", "above_valence_band_eV": 0.92, "below_conduction_band_eV": 0.01, "kind": "shallow donor"}]}, "structure": {"cell": {"a": 13.485, "b": 6.165, "c": 6.248, "beta": 116.81}, "sites": [["Ag", "4c", 0.1331, 0, 0.8679], ["In", "4c", 0.1272, 0.5196, 0.3848], ["Te", "2a", 0, 0.2526, 0], ["Se", "2b", 0, 0.7603, 0.5], ["Se", "4c", 0.2507, 0.2659, 0.7412]], "relaxed_in": "r²SCAN+rVV10", "starting_structure": "a calculated one from the Open Quantum Materials Database"}, "ground_state": {"method": "r²SCAN+rVV10", "program": "our DFT code", "energy_above_hull_meV_per_atom": 8, "magnetic_order": "none"}, "notes_on_the_results": {"notes": ["VASP then ran HSE06 on four of the defect's structures and on the perfect cell, with the atoms held. Those are the states that were stable in r²SCAN or might become so, and the hybrid hasn't tested any other charge. The valence-band top is the perfect cell's highest level, moved by r²SCAN's step from its k-point to the true top, and the gap of 0.9 eV is HSE06's by our DFT code. These values leave out spin–orbit coupling, which narrows the ground state's gap by 0.08 eV.", "As the Fermi level rises through the gap, the defect's charge goes from +1 to 0. (+1/0) is shallow: no deeper state of its electron was found, and a hydrogen-like model with a calculated band mass of 0.09 free-electron masses binds it by roughly 0.011 eV. No negative state was found to be stable in the gap (though the crossing (+1/−1) lies only 0.29 eV inside the conduction band).", "Counting from the valence-band top, the study from r²SCAN+rVV10's energies, in the same gap, has (+1/0) shallow, about 0.011 eV from the conduction-band bottom by a hydrogen-like model.", "At a charge of +1, it has 2 In at 2.17 Å, where Se had 2 In at 2.61 Å and 2 Ag at 2.65 Å (of which 2 Ag are now 4.01 to 4.07 Å away), and lies 1.0 Å off the site, and 2 Ag atoms have moved 0.7 Å away from the defect's site."], "on_the_method": {"known_error": "Twenty donors' levels were 0.13 eV from measured ones on average, but the eight deeper than 0.1 eV were 0.3 off and the worst 1.2."}}, "run_times": {"this_property": ["Our DFT code, r²SCAN single point, 2 runs (8 atoms): 10 s (36 k-points) and 22 s (180 k-points) on 4 vCPUs (AMD EPYC).", "Our DFT code, r²SCAN single point with band energies (8 atoms, 96 k-points, bands at 180 k-points): 14 s on 16 vCPUs (AMD EPYC).", "Our DFT code, r²SCAN single point with band energies, 3 runs (8 atoms, 96 k-points): from 13 s (bands at 6 k-points) to 16 s (bands at 15 k-points) on 4 vCPUs (AMD EPYC), summing to 43 s.", "Our DFT code, HSE06 single point with band energies (8 atoms, 75 k-points, bands at 1 k-point): 2.5 min on 16 vCPUs (AMD EPYC).", "Our DFT code, HSE06 single point (8 atoms, 75 k-points): 1.9 min on 16 vCPUs (AMD EPYC).", "Our DFT code, r²SCAN single point with band energies (8 atoms, 75 k-points, bands at 4 k-points): 13 s on 4 vCPUs (AMD EPYC).", "Our DFT code, r²SCAN DFPT permittivity and Born charges with their ground state (8 atoms, 32 k-points): 1.9 min on 16 vCPUs (AMD EPYC).", "Our DFT code, r²SCAN DFPT Γ-point phonons with their ground state (8 atoms, 32 k-points): 12 min on 16 vCPUs (AMD EPYC).", "pydefect, finite-size charge corrections, 13 runs: 2 to 3 s each on 4 vCPUs, summing to 33 s.", "Its runs, timed or not, include those on the perfect crystal, and the semilocal search for the defect's structures."]}}